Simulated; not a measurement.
{"series": "Core levels of the products of the adsorption of MoF6 on hydroxylated crystalline oxides", "what_changes": "the oxide", "about": "These values are gathered from the members' own records, and the series may have further members that aren't given here. A pair of members is compared in the methods that have both. The methods disagree on it if two put it in opposite orders, each by more than any stated margin, and it's otherwise too close to tell if one is within that margin. Signs are counted likewise. A percentage is null where the mean size is within the margin. Agreement between methods doesn't show that they're right.", "quantities": [{"quantity": "Mo 3d5/2 binding energy from the clean face's vacuum level, in eV", "methods_and_checks": ["Plane-wave PAW DFT in VASP 6.6.1, as the difference of total energies with and without a core hole, corrected on a surface for the hole's periodic images. Each functional takes the same structure, which r²SCAN+rVV10 in our DFT code relaxed, mostly from a learned potential's proposal. Each element's binding energies are tied to one measured line, so the functionals' agreement on their size shows little, and it's their changes between members that test them. The runs have a frozen core, and on our test molecules r²SCAN's 2p shifts of Al, Si, P and S were on average 6 to 7% larger than all-electron PySCF's, by up to 0.6 eV, and some metals' were off by as large a share or more. A small shift whose initial- and final-state parts nearly cancel can be off by a larger one. A member with unlike atoms of an element gives the sort that its note names. Unless the quantity names an element, that atom can be of another element from one member to the next, as the one that binds comes first. Outside metals each face has its own zero, its vacuum level, so a change of binding energy between faces includes that of their potentials, and spectra wouldn't show it as it stands. Members can differ in their site and coverage, and their own records have the known errors."], "members": [{"member": "hydroxylated anatase TiO₂(001), with 4.7 terminal OH per nm²", "note": "3d5/2 of Mo in F5Mo, bonded to 5 F, and to O of the surface; its own record has a doubt; its sort is unchecked against measurements. Its energy was slow to settle, probably as electrons drifted into a level that the hole pulls down, so every functional's value may include some or all of that transfer. Its values, but for PBEsol's, are from a second start, which stops sooner, with less transfer of electrons, and where a transfer is real the first may be the better.", "HSE06": 241.25, "PBEsol": 239.28}, {"member": "hydroxylated β-Ga₂O₃(010), with 5.8 terminal OH and 5.8 bridging OH per nm²", "note": "3d5/2 of Mo in F6Mo, bonded to 6 F, and to O of the surface; its own record has a doubt; its sort is unchecked against measurements. Its energy was slow to settle, probably as electrons drifted into a level that the hole pulls down, so every functional's value may include some or all of that transfer. Its values, but for PBEsol's, are from a second start, which stops sooner, with less transfer of electrons, and where a transfer is real the first may be the better.", "r²SCAN": 239.4, "HSE06": 240.4, "PBEsol": 238.71}, {"member": "hydroxylated bixbyite In₂O₃(111), with 3.4 bridging OH per nm²", "note": "3d5/2 of Mo in F5Mo, bonded to 5 F, and to O of the surface; its own record has a doubt; its sort is unchecked against measurements. Its energy was slow to settle, probably as electrons drifted into a level that the hole pulls down, so every functional's value may include some or all of that transfer.", "r²SCAN": 237.86, "HSE06": 239.1, "PBEsol": 237.39}]}, {"quantity": "shift from free MoF6's Mo bonded to 6 F, in eV", "methods_and_checks": ["Plane-wave PAW DFT in VASP 6.6.1, as the difference of total energies with and without a core hole, corrected on a surface for the hole's periodic images. Each functional takes the same structure, which r²SCAN+rVV10 in our DFT code relaxed, mostly from a learned potential's proposal. Each element's binding energies are tied to one measured line, so the functionals' agreement on their size shows little, and it's their changes between members that test them. The runs have a frozen core, and on our test molecules r²SCAN's 2p shifts of Al, Si, P and S were on average 6 to 7% larger than all-electron PySCF's, by up to 0.6 eV, and some metals' were off by as large a share or more. A small shift whose initial- and final-state parts nearly cancel can be off by a larger one. A member with unlike atoms of an element gives the sort that its note names. Unless the quantity names an element, that atom can be of another element from one member to the next, as the one that binds comes first. Outside metals each face has its own zero, its vacuum level, so a change of binding energy between faces includes that of their potentials, and spectra wouldn't show it as it stands. Members can differ in their site and coverage, and their own records have the known errors."], "members": [{"member": "hydroxylated anatase TiO₂(001), with 4.7 terminal OH per nm²", "note": "3d5/2 of Mo in F5Mo, bonded to 5 F, and to O of the surface; counted from free MoF6's Mo bonded to 6 F; its own record has a doubt; its sort is unchecked against measurements. Its energy was slow to settle, probably as electrons drifted into a level that the hole pulls down, so every functional's value may include some or all of that transfer. Its values, but for PBEsol's, are from a second start, which stops sooner, with less transfer of electrons, and where a transfer is real the first may be the better.", "r²SCAN": -3.62, "HSE06": -3.58, "PBEsol": -3.63}, {"member": "hydroxylated β-Ga₂O₃(010), with 5.8 terminal OH and 5.8 bridging OH per nm²", "note": "3d5/2 of Mo in F6Mo, bonded to 6 F, and to O of the surface; counted from free MoF6's Mo bonded to 6 F; its own record has a doubt; its sort is unchecked against measurements. Its energy was slow to settle, probably as electrons drifted into a level that the hole pulls down, so every functional's value may include some or all of that transfer. Its values, but for PBEsol's, are from a second start, which stops sooner, with less transfer of electrons, and where a transfer is real the first may be the better.", "r²SCAN": -4.27, "HSE06": -4.43, "PBEsol": -4.2}, {"member": "hydroxylated bixbyite In₂O₃(111), with 3.4 bridging OH per nm²", "note": "3d5/2 of Mo in F5Mo, bonded to 5 F, and to O of the surface; counted from free MoF6's Mo bonded to 6 F; its own record has a doubt; its sort is unchecked against measurements. Its energy was slow to settle, probably as electrons drifted into a level that the hole pulls down, so every functional's value may include some or all of that transfer.", "r²SCAN": -5.81, "HSE06": -5.73, "PBEsol": -5.52}], "agreement": {"margin": 0.1, "all methods": {"on_each_member's_sign": {"agree": 3, "disagree": 0}, "on_each_pair's_order": {"agree": 3, "disagree": 0}}, "HSE06 against r²SCAN": {"on_each_member's_sign": {"agree": 3, "disagree": 0}, "on_each_pair's_order": {"agree": 3, "disagree": 0}, "mean_difference": -0.0133, "mean_absolute_difference_as_percent_of_the_mean_size": 2.0, "mean_absolute_difference_in_changes_between_members_as_percent_of_their_mean_size": 11.0}, "PBEsol against r²SCAN": {"on_each_member's_sign": {"agree": 3, "disagree": 0}, "on_each_pair's_order": {"agree": 3, "disagree": 0}, "mean_difference": 0.117, "mean_absolute_difference_as_percent_of_the_mean_size": 2.7, "mean_absolute_difference_in_changes_between_members_as_percent_of_their_mean_size": 13.7}}}, {"quantity": "F 1s binding energy from the clean face's vacuum level, in eV", "methods_and_checks": ["Plane-wave PAW DFT in VASP 6.6.1, as the difference of total energies with and without a core hole, corrected on a surface for the hole's periodic images. Each functional takes the same structure, which r²SCAN+rVV10 in our DFT code relaxed, mostly from a learned potential's proposal. Each element's binding energies are tied to one measured line, so the functionals' agreement on their size shows little, and it's their changes between members that test them. The runs have a frozen core, and on our test molecules r²SCAN's 2p shifts of Al, Si, P and S were on average 6 to 7% larger than all-electron PySCF's, by up to 0.6 eV, and some metals' were off by as large a share or more. A small shift whose initial- and final-state parts nearly cancel can be off by a larger one. A member with unlike atoms of an element gives the sort that its note names. Unless the quantity names an element, that atom can be of another element from one member to the next, as the one that binds comes first. Outside metals each face has its own zero, its vacuum level, so a change of binding energy between faces includes that of their potentials, and spectra wouldn't show it as it stands. Members can differ in their site and coverage, and their own records have the known errors."], "members": [{"member": "hydroxylated anatase TiO₂(001), with 4.7 terminal OH per nm²", "note": "1s of F, bonded to 2 Ti of the surface; its sort is unchecked against measurements", "r²SCAN": 690.38, "HSE06": 690.44, "PBEsol": 690.22}, {"member": "hydroxylated β-Ga₂O₃(010), with 5.8 terminal OH and 5.8 bridging OH per nm²", "note": "1s of F in F6Mo, bonded to Mo, and to Ga of the surface; its sort is unchecked against measurements", "r²SCAN": 689.69, "HSE06": 689.69, "PBEsol": 689.66}, {"member": "hydroxylated bixbyite In₂O₃(111), with 3.4 bridging OH per nm²", "note": "1s of F, bonded to 3 In of the surface; its sort is unchecked against measurements", "r²SCAN": 689.21, "HSE06": 689.1, "PBEsol": 689.1}], "agreement": {"margin": 0.1, "all methods": {"on_each_member's_sign": {"agree": 3, "disagree": 0}, "on_each_pair's_order": {"agree": 3, "disagree": 0}}, "HSE06 against r²SCAN": {"on_each_member's_sign": {"agree": 3, "disagree": 0}, "on_each_pair's_order": {"agree": 3, "disagree": 0}, "mean_difference": -0.0167, "mean_absolute_difference_as_percent_of_the_mean_size": 0.0, "mean_absolute_difference_in_changes_between_members_as_percent_of_their_mean_size": 14.5}, "PBEsol against r²SCAN": {"on_each_member's_sign": {"agree": 3, "disagree": 0}, "on_each_pair's_order": {"agree": 3, "disagree": 0}, "mean_difference": -0.1, "mean_absolute_difference_as_percent_of_the_mean_size": 0.0, "mean_absolute_difference_in_changes_between_members_as_percent_of_their_mean_size": 11.1}}}, {"quantity": "shift from free MoF6's F bonded to Mo, in eV", "methods_and_checks": ["Plane-wave PAW DFT in VASP 6.6.1, as the difference of total energies with and without a core hole, corrected on a surface for the hole's periodic images. Each functional takes the same structure, which r²SCAN+rVV10 in our DFT code relaxed, mostly from a learned potential's proposal. Each element's binding energies are tied to one measured line, so the functionals' agreement on their size shows little, and it's their changes between members that test them. The runs have a frozen core, and on our test molecules r²SCAN's 2p shifts of Al, Si, P and S were on average 6 to 7% larger than all-electron PySCF's, by up to 0.6 eV, and some metals' were off by as large a share or more. A small shift whose initial- and final-state parts nearly cancel can be off by a larger one. A member with unlike atoms of an element gives the sort that its note names. Unless the quantity names an element, that atom can be of another element from one member to the next, as the one that binds comes first. Outside metals each face has its own zero, its vacuum level, so a change of binding energy between faces includes that of their potentials, and spectra wouldn't show it as it stands. Members can differ in their site and coverage, and their own records have the known errors."], "members": [{"member": "hydroxylated anatase TiO₂(001), with 4.7 terminal OH per nm²", "note": "1s of F, bonded to 2 Ti of the surface; counted from free MoF6's F bonded to Mo; its sort is unchecked against measurements", "r²SCAN": -2.76, "HSE06": -2.77, "PBEsol": -2.88}, {"member": "hydroxylated β-Ga₂O₃(010), with 5.8 terminal OH and 5.8 bridging OH per nm²", "note": "1s of F in F6Mo, bonded to Mo, and to Ga of the surface; counted from free MoF6's F bonded to Mo; its sort is unchecked against measurements", "r²SCAN": -3.45, "HSE06": -3.52, "PBEsol": -3.44}, {"member": "hydroxylated bixbyite In₂O₃(111), with 3.4 bridging OH per nm²", "note": "1s of F, bonded to 3 In of the surface; counted from free MoF6's F bonded to Mo; its sort is unchecked against measurements", "r²SCAN": -3.93, "HSE06": -4.11, "PBEsol": -4.0}], "agreement": {"margin": 0.1, "all methods": {"on_each_member's_sign": {"agree": 3, "disagree": 0}, "on_each_pair's_order": {"agree": 3, "disagree": 0}}, "HSE06 against r²SCAN": {"on_each_member's_sign": {"agree": 3, "disagree": 0}, "on_each_pair's_order": {"agree": 3, "disagree": 0}, "mean_difference": -0.0867, "mean_absolute_difference_as_percent_of_the_mean_size": 2.6, "mean_absolute_difference_in_changes_between_members_as_percent_of_their_mean_size": 14.5}, "PBEsol against r²SCAN": {"on_each_member's_sign": {"agree": 3, "disagree": 0}, "on_each_pair's_order": {"agree": 3, "disagree": 0}, "mean_difference": -0.06, "mean_absolute_difference_as_percent_of_the_mean_size": 2.0, "mean_absolute_difference_in_changes_between_members_as_percent_of_their_mean_size": 11.1}}}, {"quantity": "shift from the substrate's own line, of a surface atom that the species has changed, in eV", "methods_and_checks": ["Plane-wave PAW DFT in VASP 6.6.1, as the difference of total energies with and without a core hole, corrected on a surface for the hole's periodic images. Each functional takes the same structure, which r²SCAN+rVV10 in our DFT code relaxed, mostly from a learned potential's proposal. Each element's binding energies are tied to one measured line, so the functionals' agreement on their size shows little, and it's their changes between members that test them. The runs have a frozen core, and on our test molecules r²SCAN's 2p shifts of Al, Si, P and S were on average 6 to 7% larger than all-electron PySCF's, by up to 0.6 eV, and some metals' were off by as large a share or more. A small shift whose initial- and final-state parts nearly cancel can be off by a larger one. A member with unlike atoms of an element gives the sort that its note names. Unless the quantity names an element, that atom can be of another element from one member to the next, as the one that binds comes first. Outside metals each face has its own zero, its vacuum level, so a change of binding energy between faces includes that of their potentials, and spectra wouldn't show it as it stands. Members can differ in their site and coverage, and their own records have the known errors."], "members": [{"member": "hydroxylated anatase TiO₂(001), with 4.7 terminal OH per nm²", "note": "2p3/2 of surface Ti bonded to 4 O, and to 2 F of the species; its sort is unchecked against measurements", "r²SCAN": 0.23, "HSE06": 0.21, "PBEsol": 0.22}, {"member": "hydroxylated β-Ga₂O₃(010), with 5.8 terminal OH and 5.8 bridging OH per nm²", "note": "2p3/2 of surface Ga bonded to 3 O, and to 2 F of the species; its sort is unchecked against measurements", "r²SCAN": 0.41, "HSE06": 0.43, "PBEsol": 0.39}, {"member": "hydroxylated bixbyite In₂O₃(111), with 3.4 bridging OH per nm²", "note": "3d5/2 of surface In bonded to 4 O, and to 2 F of the species; its sort is unchecked against measurements", "r²SCAN": 0.69, "HSE06": 0.73, "PBEsol": 0.63}], "agreement": {"margin": 0.1, "all methods": {"on_each_member's_sign": {"agree": 3, "disagree": 0}, "on_each_pair's_order": {"agree": 3, "disagree": 0}}, "HSE06 against r²SCAN": {"on_each_member's_sign": {"agree": 3, "disagree": 0}, "on_each_pair's_order": {"agree": 3, "disagree": 0}, "mean_difference": 0.0133, "mean_absolute_difference_as_percent_of_the_mean_size": 6.0, "mean_absolute_difference_in_changes_between_members_as_percent_of_their_mean_size": 13.0}, "PBEsol against r²SCAN": {"on_each_member's_sign": {"agree": 3, "disagree": 0}, "on_each_pair's_order": {"agree": 3, "disagree": 0}, "mean_difference": -0.03, "mean_absolute_difference_as_percent_of_the_mean_size": 6.8, "mean_absolute_difference_in_changes_between_members_as_percent_of_their_mean_size": 10.9}}}]}